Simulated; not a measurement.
{"formula": "SnSe", "space_group": "Pnma", "property": "electronic permittivity and Born charges", "method": {"name": "HSE06 perturbation theory, with the ions held, on the structure from r²SCAN+rVV10", "program": "dft", "known_error": "In our tests of HSE06 on 19 crystals without moments, the electronic permittivity was typically 2% from the measured one, and at worst 35% too low."}, "notes": ["The indices and the reflectance, at normal incidence, hold well below the gap and above the vibrations, and the polarisability is by Clausius and Mossotti's relation. A single permittivity is a mean over directions, and the single index and the reflectance follow from the mean electronic permittivity. The principal indices are listed lowest first, and the birefringence is their spread.", "Tensors have x along a and y in the plane of a and b, and a Born tensor is that of the atom at its site's listed position, with a row for each direction of the field.", "The structure's stability wasn't tested in HSE06.", "The values leave out spin–orbit coupling."], "caution": "Some of these results are doubtful; see the notes after them.", "values": {"electronic_permittivity": 14.5, "refractive_index": 3.81, "principal_refractive_indices": [3.71, 3.761, 3.957], "birefringence": 0.247, "reflectance_below_the_gap": 0.341, "electronic_polarisability_Å3_per_formula_unit": 10.6, "electronic_permittivity_tensor": [[14.1, 0, 0], [0, 15.7, 0], [0, 0, 13.8]], "born_charges_e": [{"site": "Sn", "mean": 3.6, "tensor": [[3.63, 0, 0.09], [0, 3.91, 0], [-0.71, 0, 3.26]]}, {"site": "Se", "mean": -3.6, "tensor": [[-3.63, 0, 0.71], [0, -3.91, 0], [0.69, 0, -3.26]]}]}, "measured": ["Measured: electronic permittivity 16 (single crystal, along c, 295 K, far-infrared reflectance).", "Measured: refractive index 3.8 (at 589 nm).", "Measured: refractive index 3.9 (orthorhombic distorted rock salt, 300 K)."], "structure": {"cell": {"a": 11.528, "b": 4.121, "c": 4.577}, "sites": [["Sn", "4c", 0.1179, 0.25, 0.1162], ["Se", "4c", 0.3536, 0.25, 0.0145]], "relaxed_in": "r²SCAN+rVV10", "starting_structure": "a calculated one from the Open Quantum Materials Database"}, "ground_state": {"method": "r²SCAN+rVV10", "program": "dft", "energy_above_hull_meV_per_atom": 0, "magnetic_order": "none"}, "notes_on_the_results": {"notes": ["Those differ slightly, which adds to the error of any difference between the runs, and can by itself fail a check.", "The field's first k-mesh was too coarse, so HSE06's response is from a finer one.", "Light that passes straight through the layers has indices of 3.710 and 3.957, which differ by 0.247.", "Where the gap without exact exchange is narrow or closed, as it is here, HSE06's electronic permittivity can be far off.", "The remaining notes are on the crystal's structure and ground state.", "The crystal's relaxation began in space group Pmc2_1 with 8 atoms in the primitive cell, and ended within 0.03 Å of the higher symmetry of space group Pnma.", "At its size, the gap in r²SCAN+rVV10 is typically 20 to 40% too narrow, by our tests, and can be under half the real one."]}, "run_times": {"this_property": ["HSE06 single point (8 atoms, 40 k-points): 26 s on 16 vCPUs (Intel Xeon).", "HSE06 DFPT permittivity and Born charges with their ground state (8 atoms, 40 k-points): 14 min on 16 vCPUs (Intel Xeon).", "r²SCAN DFPT permittivity and Born charges with their ground state (8 atoms, 40 k-points): 2.9 min on 4 vCPUs (Intel Xeon).", "r²SCAN DFPT permittivity and Born charges with their ground state (8 atoms, 100 k-points, 440-point k-mesh for the density and further k-points of its own for the field's response): 76 s on 16 vCPUs (AMD EPYC).", "HSE06 DFPT permittivity and Born charges with their ground state (8 atoms, 144 k-points, further k-points of its own for the field's response): 9.8 min on 32 vCPUs (Intel Xeon).", "Together these used 9.7 vCPU-hours."]}}